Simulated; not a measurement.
{"formula": "Pd3AuBi2Sb6", "space_group": "R-3", "property": "orbital make-up of the electronic states", "method": {"name": "r²SCAN, with Löwdin's projections of the states", "program": "our DFT code", "known_error": "In our tests on 61 crystals, our DFT code and VASP agreed within 0.05 eV on a centre and 1 point on a share nine times in ten, but another choice of orbitals often changes a share by 10 to 60% of itself, and typically moves a centre by 0.1 eV, or by 0.3 for an early metal's d and 0.7 for a metal's p."}, "notes": ["Our DFT code projects the states on free atoms' orbitals, made orthogonal by Löwdin's method, and our own script averages over energy, so counts and shares are approximate.", "A shell's centre is the mean energy of the middle 80% of its filled states, over all its element's atoms, and its marks are the means around their 10% and 90% points. Its count includes its share of the bonds, so a formally empty shell has one too.", "Energies are from the Fermi level, and states are counted down to −12 eV, or −17 for Bi 6s, Bi 6p, Sb 5s and Sb 5p. A shell may have gaps between its marks, so its centre is a mean and needn't be a level. Weight in a distant band can pull a mark far out, and the centre too.", "Densities of states are of both spins, and are converged to about 5%, except beside narrow peaks and in dips. Those at the Fermi level are averaged over about 0.1 eV, so beside a steep edge they take in its tail.", "The rest of the states lies in shells that aren't named, such as most elements' outer s, or in no orbital, as between the atoms. Most metals' empty p shells aren't projected on, so their neighbours' counts and shares take in part of that weight.", "These states are calculated without spin–orbit coupling, which would split Au 5d, Bi 6p and Sb 5p."], "structure": {"cell": {"a": 9.467, "c": 11.271}, "sites": [["Pd", "9d", 0.5, 0, 0.5], ["Au", "3b", 0, 0, 0.5], ["Bi", "6c", 0, 0, 0.1326], ["Sb", "18f", -0.0007, 0.2562, 0.6265]], "relaxed_in": "r²SCAN", "starting_structure": "a calculated one, made by putting other elements into a structure from the Materials Project or the Crystallography Open Database and relaxing it with the learned potential PET-OMat"}, "values": {"filled_shells": {"Pd 4d": {"electrons_per_atom": 9.2, "centre_eV": -3.81, "lower_mark_eV": -5.1, "upper_mark_eV": -2.5}, "Au 5d": {"electrons_per_atom": 9.5, "centre_eV": -5.39, "lower_mark_eV": -6.3, "upper_mark_eV": -4.1}, "Bi 6s": {"electrons_per_atom": 1.8, "centre_eV": -11.02, "lower_mark_eV": -12.5, "upper_mark_eV": -5.8}, "Bi 6p": {"electrons_per_atom": 3.1, "centre_eV": -2.88, "lower_mark_eV": -6.6, "upper_mark_eV": -0.6}, "Sb 5s": {"electrons_per_atom": 1.8, "centre_eV": -9.4, "lower_mark_eV": -11.3, "upper_mark_eV": -3.8}, "Sb 5p": {"electrons_per_atom": 3.3, "centre_eV": -3.23, "lower_mark_eV": -6.7, "upper_mark_eV": -0.8}}, "states_at_the_fermi_level_per_eV_per_atom": 0.33, "mean_states_per_eV_per_atom_in_ranges_from_the_fermi_level": {"−1.5 to 0 eV": 0.45, "−0.3 to 0 eV": 0.27, "0 to 0.3 eV": 0.47, "0 to 1.5 eV": 0.41}, "shares_at_the_fermi_level_percent": {"Sb 5p": 49, "Bi 6p": 18, "Pd 4d": 14, "Sb 5s": 8, "Au 5d": 3, "Bi 6s": 2, "the rest": 6}, "states_at_the_fermi_level_per_eV_per_atom_of_its_element": {"Pd 4d": 0.18, "Au 5d": 0.12, "Bi 6s": 0.037, "Bi 6p": 0.37, "Sb 5s": 0.054, "Sb 5p": 0.33}}, "ground_state": {"method": "r²SCAN", "program": "our DFT code", "energy_above_hull_meV_per_atom": 25, "magnetic_order": "none"}, "notes_on_the_results": {"notes": ["Within 1.5 eV of the Fermi level the density of states, per eV and atom and averaged over about 0.1 eV, is highest (0.72) at −0.90 eV. Within 1.5 eV of the Fermi level it is lowest (0.26) at −0.15 eV."]}, "run_times": {"this_property": ["Our DFT code, r²SCAN single point with density of states (12 atoms, 6×6×6 k-mesh, 10×10×10 k-mesh for the density of states): 40 s on 16 vCPUs (AMD EPYC)."]}}